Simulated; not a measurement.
{"formula": "SrAgVTe3", "space_group": "P2_1/m", "property": "magnetic ground state among collinear orders", "method": {"name": "r²SCAN+rVV10", "program": "dft", "known_error": "On metals of V to Ni other than oxides and halides in our tests, it told rightly whether a magnet has a net moment or is an antiferromagnet in 82 of 96, made strong magnets' net moments 14% too large on average, and gave moments to 13 of 22 that have no magnetic order. Its competing phases and elements may have used any of our builds. Put on one zero, their energies agreed within 0.13 meV per atom in nine of ten, but about one magnetic run in fifty ended in another state."}, "notes": ["The moments are spins alone, and a site's is that within a sphere whose radius is about 0.4 of its atom's shortest bond.", "A label such as Te1 counts that element's sites, in the structure's order.", "The values with spin–orbit coupling rest on a further run, with no atom moved and the spins started along c. All the others leave it out.", "The polarisation is averaged over about 0.1 eV.", "Moments that are too large can reverse the polarisation's sign, as they do in iron.", "In our tests, without rVV10, r²SCAN made most magnetic metals' net moments too large, a few by over half. A weak moment can be several times too large, and even a large one may not be real."], "caution": "Some of these results are doubtful; see the notes after them.", "values": {"magnetic_order": "ferromagnetic", "kind_of_order_is_decided_in_this_method": true, "net_moment_μB_per_formula_unit": 2.01, "magnetisation_T": 0.14, "site_moments_μB": {"V": 2.28, "Te1": -0.1, "Te2": -0.13, "Te3": -0.11}, "spin_polarisation_at_fermi_level_percent": 88, "with_spin_orbit": {"sizes_of_spin_moments_μB": {"V": 2.31}, "net_spin_moment_μB_per_formula_unit": 2.14}, "without_it_on_the_same_k_points": {"sizes_of_spin_moments_μB": {"V": 2.28}, "net_spin_moment_μB_per_formula_unit": 2.03}, "list_of_orders": [{"order": "parallel spins", "energy_meV_per_magnetic_atom": 0}, {"order": "spins opposed in none of the V–V pairs at 4.24 Å, none at 4.31 Å, half at 7.18 Å and none at 7.52 Å", "energy_meV_per_magnetic_atom": 6.1}, {"order": "spins opposed in none of the V–V pairs at 4.24 Å, none at 4.31 Å, all at 7.18 Å and none at 7.52 Å", "energy_meV_per_magnetic_atom": 12.9}, {"order": "spins opposed in none of the V–V pairs at 4.24 Å, all at 4.31 Å, all at 7.18 Å and none at 7.52 Å", "energy_meV_per_magnetic_atom": 34}, {"order": "spins opposed in all of the V–V pairs at 4.24 Å, half at 4.31 Å, half at 7.18 Å and half at 7.52 Å", "energy_meV_per_magnetic_atom": 69}]}, "structure": {"cell": {"a": 8.164, "b": 4.245, "c": 9.841, "beta": 105.72}, "sites": [["Ag", "2e", 0.081, 0.25, 0.0904], ["Sr", "2e", 0.2172, 0.25, 0.7617], ["V", "2e", 0.6804, 0.25, 0.6654], ["Te", "2e", 0.1034, 0.25, 0.3732], ["Te", "2e", 0.5557, 0.25, 0.3675], ["Te", "2e", 0.7132, 0.25, 0.9573]], "relaxed_in": "r²SCAN+rVV10", "starting_structure": "a calculated one from the Open Quantum Materials Database"}, "ground_state": {"method": "r²SCAN+rVV10", "program": "dft", "energy_above_hull_meV_per_atom": 82}, "notes_on_the_results": {"notes": ["By their coarse meshes of k-points, the list's energies can be several meV off.", "This is the lowest state found from 11 collinear starts. The list's distances and energies, per V, are from rougher runs with fewer k-points, on the structure relaxed from parallel spins. With the full k-points, and relaxed only where that promised a gain, the best other state of short period (spins opposed in none of the pairs at 4.24 Å, none at 4.31 Å, all at 7.18 Å and none at 7.52 Å) lies 13.1 meV per V higher. An order that turns over less often, as with two layers up and two down, or unevenly, as with one spin in four, lies closer to parallel spins, at +5.8 meV per V with the full k-points, but isn't counted as the best other state. The list leaves out further states, from +37 up.", "It isn't a half-metal: the minority spin has a gap of 1.11 eV, but the Fermi level lies 0.08 eV below it."]}}